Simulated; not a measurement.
{"formula": "MgIn5Sn", "space_group": "P4/mmm", "property": "orbital make-up of the electronic states", "method": {"name": "r²SCAN, with Löwdin's projections of the states", "program": "our DFT code", "known_error": "In our tests on 61 crystals, our DFT code and VASP agreed within 0.05 eV on a centre and 1 point on a share nine times in ten, but another choice of orbitals often changes a share by 10 to 60% of itself, and typically moves a centre by 0.1 eV, or by 0.3 for an early metal's d and 0.7 for a metal's p."}, "notes": ["Our DFT code projects the states on free atoms' orbitals, made orthogonal by Löwdin's method, and our own script averages over energy, so counts and shares are approximate.", "A shell's centre is the mean energy of the middle 80% of its filled states, over all its element's atoms, and its marks are the means around their 10% and 90% points. Its count includes its share of the bonds, so a formally empty shell has one too.", "Energies are from the Fermi level, and states are counted down to −17 eV. A shell may have gaps between its marks, so its centre is a mean and needn't be a level. Weight in a distant band can pull a mark far out, and the centre too.", "Densities of states are of both spins, and are converged to about 5%, except beside narrow peaks and in dips. Those at the Fermi level are averaged over about 0.1 eV, so beside a steep edge they take in its tail.", "The rest of the states lies in shells that aren't named, such as most elements' outer s, or in no orbital, as between the atoms. Most metals' empty p shells aren't projected on, so their neighbours' counts and shares take in part of that weight.", "These states are calculated without spin–orbit coupling, which would split In 5p and Sn 5p.", "The remaining notes are on the crystal's structure and ground state.", "r²SCAN puts grey tin, the reference for Sn, about 0.1 eV per atom too far below white tin, the metal (against the real difference in Mehl et al., arXiv:2010.07168). So a metal's formation energy can be about 0.1 eV too high for each Sn atom, as our fit to measured intermetallics also finds, with a wide scatter. That changes its energy above the hull only where elemental Sn is a competing phase."], "values": {"filled_shells": {"In 5s": {"electrons_per_atom": 1.3, "centre_eV": -4.97, "lower_mark_eV": -8.7, "upper_mark_eV": -1.1}, "In 5p": {"electrons_per_atom": 2.0, "centre_eV": -3.43, "lower_mark_eV": -7.9, "upper_mark_eV": -0.6}, "Sn 5s": {"electrons_per_atom": 1.5, "centre_eV": -6.63, "lower_mark_eV": -9.4, "upper_mark_eV": -1.7}, "Sn 5p": {"electrons_per_atom": 2.4, "centre_eV": -3.02, "lower_mark_eV": -7.0, "upper_mark_eV": -0.6}}, "states_at_the_fermi_level_per_eV_per_atom": 0.41, "mean_states_per_eV_per_atom_in_ranges_from_the_fermi_level": {"−1.5 to 0 eV": 0.42, "−0.3 to 0 eV": 0.42, "0 to 0.3 eV": 0.42, "0 to 1.5 eV": 0.44}, "shares_at_the_fermi_level_percent": {"In 5p": 53, "In 5s": 23, "Sn 5p": 12, "Sn 5s": 3, "the rest": 9}, "states_at_the_fermi_level_per_eV_per_atom_of_its_element": {"In 5s": 0.13, "In 5p": 0.3, "Sn 5s": 0.09, "Sn 5p": 0.34}}, "structure": {"cell": {"a": 4.495, "c": 9.184}, "sites": [["Mg", "1a", 0, 0, 0], ["In", "1c", 0.5, 0.5, 0], ["In", "4i", 0, 0.5, 0.2606], ["Sn", "1b", 0, 0, 0.5]], "relaxed_in": "r²SCAN", "starting_structure": "a calculated one from the Alexandria database"}, "ground_state": {"method": "r²SCAN", "program": "our DFT code", "energy_above_hull_meV_per_atom": 77, "magnetic_order": "none"}, "notes_on_the_results": {"notes": ["Within 1.5 eV of the Fermi level the density of states, per eV and atom and averaged over about 0.1 eV, is highest (0.52) at +1.45 eV. Within 1.5 eV of the Fermi level it is lowest (0.36) at −1.00 eV."]}, "run_times": {"this_property": ["Our DFT code, r²SCAN single point with density of states (7 atoms, 256 k-points, 1,575-point k-mesh for the density of states): 35 s on 4 vCPUs (AMD EPYC)."]}}